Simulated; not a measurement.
{"series": "The I2 stacking fault on (0 0 0 1) in hcp Ru(1−x)Rh(x)", "what_changes": "the composition", "about": "These values are gathered from the members' own records, and the series may have further members that aren't given here. A pair of members is compared in the methods that have both. The methods disagree on it if two put it in opposite orders, each by more than any stated margin, and it's otherwise too close to tell if one is within that margin. Signs are counted likewise. A percentage is null where the mean size is within the margin. Agreement between methods doesn't show that they're right.", "quantities": [{"quantity": "the fault's energy, in mJ/m²", "methods_and_checks": ["r²SCAN relaxed a member in the DFT code, with plane waves and PAW, and any other functional is a single point on that structure, scaled to its own volume but for HSE06 and TASK. The changes from the pure host missed their check against six measured alloys, of Cu, Ag, Ni and Ge. All fell, as measured, but five fell too far, and the median error was 91% (19 mJ/m²). In Cu that can take the energy below zero, where the measured ones stay positive. The one semiconductor was GeSi, whose measured change is within its own error. Real alloys needn't be random."], "members": [{"member": "x = 0", "r2SCAN": 663.0, "PBEsol": 651.0, "RPBE": 582.0}, {"member": "x = 0.167", "note": "Its 3 quasirandom cells span 2.7 mJ/m².", "r2SCAN": 518.0, "PBEsol": 522.0, "RPBE": 456.0}, {"member": "x = 0.333", "note": "Its 3 quasirandom cells span 4.4 mJ/m².", "r2SCAN": 371.0, "PBEsol": 381.0, "RPBE": 325.0}], "agreement": {"margin": 3.0, "all methods": {"on_each_member's_sign": {"agree": 3, "disagree": 0}, "on_each_pair's_order": {"agree": 3, "disagree": 0}}, "PBEsol against r2SCAN": {"on_each_member's_sign": {"agree": 3, "disagree": 0}, "on_each_pair's_order": {"agree": 3, "disagree": 0}, "mean_difference": 0.667, "mean_absolute_difference_as_percent_of_the_mean_size": 1.7, "mean_absolute_difference_in_changes_between_members_as_percent_of_their_mean_size": 7.5}, "RPBE against r2SCAN": {"on_each_member's_sign": {"agree": 3, "disagree": 0}, "on_each_pair's_order": {"agree": 3, "disagree": 0}, "mean_difference": -63.0, "mean_absolute_difference_as_percent_of_the_mean_size": 12.2, "mean_absolute_difference_in_changes_between_members_as_percent_of_their_mean_size": 12.0}}}]}